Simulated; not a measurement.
{"formula": "ZnWN2", "space_group": "P6_3/mmc", "property": "point defect", "of": {"defect": "W on Zn's site"}, "method": {"name": "HSE06 supercell at one k-point, with the atoms held where r²SCAN left them after a search in PBEsol, and corrected for its size", "program": "VASP 6.6.1, with our DFT code for the band gap and the permittivities, and pydefect 0.10.1 for the correction"}, "notes": ["Charges from +3 to −2 were calculated, in a supercell of 96 atoms whose images lie 10.1 Å apart. There, at one mean-value k-point, away from Γ, VASP relaxed 23 defect structures with PBEsol, and then, with r²SCAN, the best at each charge that the defect held. A relaxation stops, often at its first step in the second functional, once it is predicted to gain under 4 meV more in the first or 8 meV in the second, and that gain is counted. One that runs out of steps may have up to 50 meV left. The size correction (after Kumagai and Oba) uses a static permittivity of 18 to 36 by axis.", "VASP then ran HSE06 on six of the defect's structures and on the perfect cell, with the atoms held. Those are the states that were stable in r²SCAN or might become so, with any other spin that lay lowest in PBEsol but that neither of the two could hold, and the hybrid hasn't tested any other charge. The valence-band top is the perfect cell's highest level, moved by r²SCAN's step from its k-point to the true top, and the gap of 1.0 eV is HSE06's by our DFT code. These values leave out spin–orbit coupling, which hardly changes the ground state's gap.", "Where W has a partly filled d or f shell, its levels are less sure, since its structures and spins come from semilocal functionals, and a hybrid too can misplace such a shell.", "Each charge's spin was chosen at a k-point that splits degenerate levels, and in PBEsol unless another came close there, so a higher one may be the true one. Only the nearest neighbours are listed, so longer bonds may be left out."], "caution": "Some of these results are doubtful; see the notes after them.", "values": {"host_band_gap_eV": 0.96, "stable_charges": [1, 0], "further_charges_may_be_stable": true, "transition_levels": [{"charges": "+1/0", "above_valence_band_eV": null, "below_conduction_band_eV": null}]}, "structure": {"cell": {"a": 2.904, "c": 10.768}, "sites": [["Zn", "2a", 0, 0, 0], ["W", "2c", "1/3", "2/3", 0.25], ["N", "4f", "1/3", "2/3", 0.6294]], "relaxed_in": "r²SCAN", "starting_structure": "a calculated one from the Open Quantum Materials Database"}, "ground_state": {"method": "r²SCAN", "program": "our DFT code", "energy_above_hull_meV_per_atom": 35, "magnetic_order": "none"}, "notes_on_the_results": {"notes": ["As the Fermi level rises through the gap, the defect's charge goes from +1 to 0. (+1/0) isn't settled: at a charge of 0, a further electron may well be held like the one before it, but this method can't show by how much. It isn't known whether the defect can turn negative.", "Counting from the valence-band top, the study from r²SCAN's energies, in the same gap, has (+2/+1) at 0.02 eV; (+1/−1) at 0.87 eV. Not all of that study's levels are settled.", "At a charge of +1, with three unpaired electrons and 77% of the atoms' spin on one W, it has 6 N at 2.19 Å, where Zn had 6 N at 2.18 Å.", "These further numbers aren't settled. By HSE06's own states, at +3, +2, +1, 0, −1 and −2, (+1/0) lies 0.18 eV inside the conduction band.", "The remaining notes are on the crystal's structure and ground state.", "Another structure of this formula, one built by analogy with a form of ZnMoN₂, in space group P6_3mc, lies 24 meV per atom below the crystal.", "In r²SCAN, a gap as narrow as this crystal's is often half the real one, or less."], "on_the_method": {"known_error": "This sort of defect wasn't checked systematically, but donors' levels deeper than 0.1 eV were 0.3 eV from measured ones on average, and anion vacancies' 0.5 eV."}}, "run_times": {"this_property": ["Our DFT code, r²SCAN single point (8 atoms, 192 k-points): 8 s on 4 vCPUs (Intel Xeon Platinum 8375C).", "Our DFT code, HSE06 single point with band energies (8 atoms, 243 k-points, bands at 2 k-points): 37 s on 16 vCPUs (AMD EPYC).", "Our DFT code, HSE06 single point (8 atoms, 243 k-points): 33 s on 16 vCPUs (Intel Xeon).", "Our DFT code, r²SCAN single point with band energies (8 atoms, 300 k-points, bands at 4 k-points): 6 s on 4 vCPUs (AMD EPYC).", "Our DFT code, r²SCAN DFPT Γ-point phonons, permittivity and Born charges with their ground state (8 atoms, 243 k-points, further k-points of its own for the field's response): 15 s on 16 vCPUs (AMD EPYC).", "pydefect, finite-size charge corrections, 28 runs: 2 to 4 s each on 4 vCPUs, summing to 69 s.", "Its runs, timed or not, include those on the perfect crystal, and the semilocal search for the defect's structures."]}}